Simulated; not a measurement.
{"formula": "CuZn3InS5", "space_group": "P1", "property": "point defect", "of": {"defect": "Co on Zn's site", "site": ["Zn", "1a", 0.0033, 0.2028, 0.4015]}, "method": {"name": "r²SCAN supercell at one k-point, searched from several starting structures in PBEsol, corrected for its size, and set against HSE06's band edges", "program": "VASP 6.6.1, with our DFT code for the band edges and the permittivity, and pydefect 0.10.1 for the correction", "known_error": "Twenty-nine levels of Ti to Cu, nearly all in tetrahedral semiconductors, were 0.2 eV from measured ones on average, but both in gaps of over 3.5 eV were 0.8 too high; formation energies were 0.5 eV off for Schottky and Frenkel pairs, nearly all in halides, and a like calculation of neutral oxygen vacancies was 0.8 eV off."}, "notes": ["The remaining notes are on the crystal's structure and ground state.", "r²SCAN puts Cu's and Ag's filled d levels too high, so such a compound's gap is typically 0.6 to 1.1 eV too narrow, and can close."], "caution": "Some of these results are doubtful; see the notes after them.", "values": {"host_band_gap_eV": 2.18, "stable_charges": [0, -1], "further_charges_may_be_stable": true, "transition_levels": [{"charges": "0/-1", "above_valence_band_eV": 2.15, "below_conduction_band_eV": 0.02}], "formation_energy_with_fermi_level_at_valence_band_top_eV": {"+3": 0.94, "0": 0.02, "-1": 2.18}, "formation_energy_with_fermi_level_in_mid_gap_eV": 0.02, "growth_for_these_energies": {"favours_the_defect": "most", "chemical_potentials_from_elements_at_0_K_eV": {"Co": 0.0, "Zn": -0.94}, "in_equilibrium_with": ["the phases into which the crystal would decompose, in its place", "solid ZnS from the Materials Project", "solid CoS from our own calculations"]}, "unpaired_electrons": {"0": 3, "-1": 2}}, "structure": {"cell": {"a": 6.321, "b": 6.658, "c": 10.172, "alpha": 109.11, "beta": 90.02, "gamma": 89.97}, "sites": [["Cu", "1a", 0, 0, 0], ["Cu", "1a", 0.4993, 0.8712, 0.3973], ["Zn", "1a", 0.0033, 0.2028, 0.4015], ["Zn", "1a", 0.4972, 0.265, 0.2067], ["Zn", "1a", 0.496, 0.4629, 0.5892], ["Zn", "1a", 0.4987, 0.6697, 0.0017], ["Zn", "1a", 0.9903, 0.4022, 0.7944], ["Zn", "1a", 0.9972, 0.7995, 0.598], ["In", "1a", 0.499, 0.0616, 0.7994], ["In", "1a", 0.9978, 0.5984, 0.1997], ["S", "1a", 0.3627, 0.9988, 0.0099], ["S", "1a", 0.3657, 0.4143, 0.7971], ["S", "1a", 0.3674, 0.7907, 0.5868], ["S", "1a", 0.3694, 0.1957, 0.3999], ["S", "1a", 0.3907, 0.6001, 0.2006], ["S", "1a", 0.8624, 0.88, 0.4077], ["S", "1a", 0.8675, 0.2478, 0.1984], ["S", "1a", 0.8677, 0.6714, 0.9895], ["S", "1a", 0.8672, 0.4698, 0.5974], ["S", "1a", 0.8913, 0.0678, 0.8014]], "relaxed_in": "r²SCAN", "starting_structure": "a calculated one from the Materials Project"}, "ground_state": {"method": "r²SCAN", "program": "our DFT code", "energy_above_hull_meV_per_atom": 11, "magnetic_order": "none"}, "notes_on_the_results": {"notes": ["Charges from +3 to −3 were calculated, in a supercell of 80 atoms whose images lie 12.0 Å apart. There, at one mean-value k-point, away from Γ, VASP relaxed 40 defect structures with PBEsol, and then, with r²SCAN, the best at each charge that the defect held. A relaxation stops, often at its first step in the second functional, once it is predicted to gain under 4 meV more in the first or 8 meV in the second, and that gain is counted. One that runs out of steps may have up to 50 meV left. The size correction (after Kumagai and Oba) uses a static permittivity of 8.9 to 9.6 by axis. Of three sites it is on the one that is lowest at a charge of +1, by 0.05 and 0.12 eV in PBEsol. Its other charges were started only there, and on another site its levels may differ. Of the six sites that Zn has, only three were calculated.", "Aligned by the mean electrostatic potential, HSE06's valence-band top lies 0.68 eV below r²SCAN's, and its conduction-band bottom 0.17 eV above r²SCAN's, whose gap is 1.33 eV with the supercell's settings. Unless it is said below, a deep level stays put while those edges move, so its depth changes by that edge's shift.", "No positive state was found to be stable in the gap (though the crossing (+3/0) lies only 0.30 eV inside the valence band).", "At a charge of 0, with three unpaired electrons and 87% of the atoms' spin on one Co, it has 4 S at 2.31 Å, where Zn had 4 S at 2.31 to 2.36 Å. At a charge of −1, with two unpaired electrons and 94% of the atoms' spin on one Co, it has 4 S at 2.27 to 2.33 Å, where Zn had 4 S at 2.31 to 2.36 Å.", "These energies put the crystal 11 meV per atom above its competing phases of other formulas, which is within the functional's error, so it is taken as level with them, which narrows the chemical potentials' range or fixes them.", "Where Co has a partly filled d or f shell, its levels are less sure, since r²SCAN misplaces such a shell. At a charge of +3 a state with two unpaired electrons lay lowest in PBEsol, but had some of its charge in a band. So the one that was kept, with no unpaired electrons, may be an excited state, and that charge more stable than it seems.", "With the Fermi level at the valence-band top, the formation energy is 7.76 eV at a charge of −3. By these runs that charge is never stable, and in a larger cell the defect may not keep it.", "The level (0/−1) lies inside r²SCAN's own conduction band, and would leave the gap if it moved with that edge to HSE06's. The level (0/−1) lies so near the conduction-band bottom that the charge −1 may not be stable. Only the nearest neighbours are listed, so longer bonds may be left out."]}, "run_times": {"this_property": ["Our DFT code, r²SCAN single point (20 atoms, 24 k-points): 15 s on 4 vCPUs (AMD EPYC 9R45).", "Our DFT code, HSE06 single point (20 atoms, 36 k-points): 3.3 min on 32 vCPUs (AMD EPYC).", "Our DFT code, r²SCAN single point with band energies (20 atoms, 75 k-points, bands at 4 k-points): 21 s on 16 vCPUs (AMD EPYC).", "Our DFT code, r²SCAN DFPT Γ-point phonons, permittivity and Born charges with their ground state (20 atoms, 60 k-points, further k-points of its own for the field's response): 7.4 min on 16 vCPUs (AMD EPYC).", "pydefect, finite-size charge corrections, 44 runs: 1 to 4 s each on 4 vCPUs, summing to 96 s.", "Its runs, timed or not, include those on the perfect crystal, and any on an element, but not those behind its hull of competing phases."]}}